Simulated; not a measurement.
{"property": "core-level binding energies and their shifts (XPS)", "surface": "bare amorphous InGaZnO₄", "species": "ClF3 (chlorine trifluoride), after a reaction on the surface. It is split into ClF2 (bonded to the surface's In and O) and F (bonded to the surface's Zn). Within the adsorbate 1 Cl–F bond opened.", "structure_from": "r²SCAN+rVV10 in our DFT code relaxed it, after a search with a learned potential. That search was for the whole adsorbate and met this product on the way, so other products may lie lower, and the barrier to it wasn't calculated. In that functional it lies at -2.86 eV from the clean slab and the free adsorbate.", "series": ["Core levels of the products of the adsorption of fluorinating gases on bare amorphous InGaZnO₄, changing the gas", "Core levels of the products of the adsorption of the compounds MF3 on bare amorphous InGaZnO₄, changing the central atom M"], "slab": "The slab was cut from a glass that the learned potential PET-MAD-S 1.6 quenched from the melt, and that r²SCAN+rVV10 relaxed to zero stress. Its lower part is held, and carries three split water molecules. That potential placed the water, and annealed the slab, and r²SCAN+rVV10 then chose among several forms. Here its cell has 51 O, 12 Zn, 12 In, 12 Ga, 6 H, Cl and 3 F in all, on 1.16 nm², which makes 0.86 of the added species per nm². This is one patch of 1.2 nm² of one glass, whose sites differ from each other and from other patches'.", "definition": "A binding energy is the energy that takes one electron out of that atom's core shell, with the other electrons relaxed and the nuclei held, as in the main line of an X-ray photoelectron spectrum (XPS). It counts from the clean face's vacuum level, with the substrate's own lines held where they are on the clean face, as spectra are aligned in practice. A measured spectrum counts from the sample's Fermi level, and so lies several eV lower, so it's the distances between the lines here, the substrate's included, that compare with one. A shift is this line less the other, so that a positive one is a higher binding energy. Its initial-state part is the change in the depth of the shell's Kohn–Sham level without a hole, and its final-state part is the rest, which is negative where the hole is better screened. Satellites, multiplets and vibrations are left out.", "method": "Plane-wave PAW DFT in VASP 6.6.1, in r²SCAN, HSE06 and PBEsol, all on that one structure, with a cutoff of 450 eV, real-space projectors, Gaussian smearing of 0.05 eV, the Γ point, and the Coulomb kernel cut off across the vacuum. The PAW files are O, Zn, In_d, Ga_d, H, Cl_GW and F. Each energy is the difference of two self-consistent total energies, with and without the hole (ΔSCF). The hole is spherical and has no spin, and the rest of the core is frozen. The runs have no spin. The electron leaves the slab. Our own classical correction turns the thin slab, with a hole in every cell, into a thick solid with one hole. It treats the hole as a charge in a layered dielectric (after Komsa and Pasquarello, Phys. Rev. Lett. 110, 095505, 2013), whose permittivity is the slab's own answer to a field in r²SCAN. With a hole the bands' fillings are held, with few or no empty bands, so VASP's warnings of too few bands and of their order are expected. The energy is minimised until a step gains under 3 meV, or for at most 16 steps (twice, if those still gain over 30), in PBEsol from the ground state's orbitals, and then in each other functional from the last one's. That aims at the state which grows out of the ground state, though where the hole pulls an empty level down, electrons can drift into it. Charges are Bader's, from critic2, and count the hole's own. They're only a rough guide to a shift, since a hole makes its atom's basin swell, and the border between two atoms of one element moves easily. So a species' gain of Bader electrons overstates what the hole draws from the slab, most of all where its atom is bonded to the surface. A bond here is a distance within about 0.4 Å of the sum of two covalent radii.", "scale": "The calculation gives only differences, so each functional is made to match one measured line of each element, which no shift depends on: Cl 2p3/2 at 207.39 eV in HCl gas (as given by Beach, 1985); F 1s at 694.31 eV in HF gas (as given by Beach, 1985); Zn 2p3/2 at 1021.8 eV from the Fermi level in zinc (as given by the X-Ray Data Booklet), with HSE06 made to match r²SCAN on ZnMe2 gas instead; In 3d5/2 at 443.9 eV from the Fermi level in indium (as given by the X-Ray Data Booklet), with HSE06 made to match r²SCAN on InMe3 gas instead; O 1s at 539.9 eV in H2O gas (as given by Ozaki et al., 2016); Ga 2p3/2 at 1116.4 eV from the Fermi level in gallium (as given by the X-Ray Data Booklet), with HSE06 made to match r²SCAN on GaMe3 gas instead. ", "known_errors": "Our lab check was on OH, water and small molecules on oxides, half of them on TiO₂. r²SCAN missed 14 measured shifts between two lines of one element in one sample by 0.30 eV on average, or 11% of their mean size (HSE06 by 0.31 eV and PBEsol by 0.29 eV), and by 1.1 at most, and had the right sign in 14 of the 14 of 0.2 eV or more. It missed 4 distances between lines of unlike elements by 0.34 eV on average, or 0.16% (HSE06 by 0.26 eV and PBEsol by 0.53 eV), and by 0.5 at most. That met our own marks. It had no case like this one, with such a species on this sort of substrate, so these values' errors may be larger. The scale of Zn, In and Ga is set in a metallic crystal, and carries over to other materials less well. On such scales r²SCAN's binding energies of gases were off from measurements by -0.1 to +0.1 eV for Sn, -1.2 to -0.3 eV for Ti, -1.1 to -0.3 eV for Cr, +0.3 to +0.4 eV for Fe and +0.2 to +0.9 eV for Co (at most 0.3%), and no other element was tested. A distance between such a line and another element's has that error too, and shifts between like compounds should be surer. On the molecules by which we chose the PAW files, r²SCAN's shifts differed on average from those of all-electron PySCF, whose whole core relaxes, by 0.09 eV for Cl (3%; 7 molecules; 0.03 eV in the final-state part alone), 0.03 eV for F (3%; 8 molecules; 0.01 eV in the final-state part alone), 0.14 eV for Zn (6%; 3 molecules; 0.29 eV in the final-state part alone), 0.04 eV for In (2%; 3 molecules; 0.08 eV in the final-state part alone), 0.03 eV for O (2%; 8 molecules; 0.05 eV in the final-state part alone) and 0.04 eV for Ga (2%; 4 molecules; 0.29 eV in the final-state part alone). In tests on a few insulators and semiconductors, a line moved by 0.03 eV on average and 0.16 at most with the holes twice as far apart, at the same coverage (21 holes, in PBEsol); by 0.03 eV on average and 0.10 at most with a thicker slab (9 holes, in PBEsol); by 0.01 eV on average and 0.08 at most with a finer k-mesh (15 holes, in PBEsol); by 0.03 eV on average and 0.13 at most with a cutoff of 600 eV and exact projectors (9 holes, in r²SCAN). Between our thin slabs of one compound, the distance of the substrate's own lines from each other varies by up to about 0.4 eV (0.7 in SrTiO₃). No shift of a surface species from a free molecule was checked against measurements, and such a one also has the error of the face's vacuum level. The lines are for this coverage, and include the field of the species in the other cells. In three PBEsol tests outside metals, a quarter of the coverage moved a line by 0.14 to 0.37 eV, or 14 to 27% of the species' change to the vacuum level. A line also depends on its structure: bonds 0.02 Å shorter moved one molecule's Hf 4f by 0.22 eV.", "substrate": {"about": "Its own lines are of a hole on one atom near the clean slab's middle, which is only 5 Å under its outermost atoms, moved by their initial-state shifts to the mean of that element's atoms there.", "binding_energy_eV": {"In 3d5/2": {"r²SCAN": 450.38, "HSE06": 450.5, "PBEsol": 450.19}, "Ga 2p3/2": {"r²SCAN": 1123.01, "HSE06": 1123.15, "PBEsol": 1122.76}, "Zn 2p3/2": {"r²SCAN": 1027.16, "HSE06": 1027.3, "PBEsol": 1027.0}, "O 1s": {"r²SCAN": 536.04, "HSE06": 536.05, "PBEsol": 536.09}}, "standard_deviation_of_those_atoms'_levels_in_r²SCAN_eV": {"In": 0.25, "Ga": 0.2, "Zn": 0.23, "O": 0.27}, "electronic_permittivity_in_the_slab's_middle_in_r²SCAN": 4.2, "change_of_the_vacuum_level_from_the_clean_face's_in_r²SCAN_eV": -0.36}, "lines": [{"line": "Cl 2p3/2", "atom": "Cl1", "which_is": "Cl in ClF2, bonded to 2 F, and to O of the surface", "atoms_like_it_with_itself": 1, "bond_lengths_ang": {"F": [1.68, 1.96], "surface O": [1.6]}, "height_over_the_clean_face's_outermost_heavy_atom_ang": 1.0, "binding_energy_eV": {"r²SCAN": null, "HSE06": null, "PBEsol": null}}, {"line": "F 1s", "atom": "F2", "which_is": "F, bonded to 2 Zn of the surface", "atoms_like_it_with_itself": 1, "bond_lengths_ang": {"surface Zn": [1.96, 2.01]}, "height_over_the_clean_face's_outermost_heavy_atom_ang": -0.1, "binding_energy_eV": {"r²SCAN": 689.81, "HSE06": 689.76, "PBEsol": 689.78}, "shifts": [{"from": "free ClF3's F bonded to Cl (the mean of 3 such atoms, at 693.16 eV in r²SCAN, which lie from 692.35 to 694.77)", "eV": {"r²SCAN": -3.35, "HSE06": -3.36, "PBEsol": -3.4}, "initial-state_part_in_r²SCAN_eV": -2.16, "final-state_part_in_r²SCAN_eV": -1.19}], "in_r²SCAN": {"bader_charge_without_and_with_the_hole_e": [-0.76, -0.01], "species'_gain_of_bader_electrons_with_the_hole": 0.24, "correction_for_the_hole's_images_already_included_eV": 2.7}}, {"line": "F 1s", "atom": "F3", "which_is": "F in ClF2, bonded to Cl, and to In of the surface", "atoms_like_it_with_itself": 1, "bond_lengths_ang": {"Cl": [1.96], "surface In": [2.16]}, "height_over_the_clean_face's_outermost_heavy_atom_ang": 0.5, "doubt": "Its energy was slow to settle, probably as electrons drifted into a level that the hole pulls down. So every functional's value may include some or all of that transfer, and a measured line may be split, or lie higher. ", "binding_energy_eV": {"r²SCAN": 690.92, "HSE06": 690.91, "PBEsol": 690.87}, "shifts": [{"from": "free ClF3's F bonded to Cl (the mean of 3 such atoms, at 693.16 eV in r²SCAN, which lie from 692.35 to 694.77)", "eV": {"HSE06": -2.2, "PBEsol": -2.3}, "initial-state_part_in_r²SCAN_eV": -0.4, "final-state_part_in_r²SCAN_eV": -1.84}], "in_r²SCAN": {"bader_charge_without_and_with_the_hole_e": [-0.59, 0.01], "species'_gain_of_bader_electrons_with_the_hole": 0.28, "correction_for_the_hole's_images_already_included_eV": 2.86}}, {"line": "F 1s", "atom": "F4", "which_is": "F in ClF2, bonded to Cl", "atoms_like_it_with_itself": 1, "bond_lengths_ang": {"Cl": [1.68]}, "height_over_the_clean_face's_outermost_heavy_atom_ang": 1.5, "rerun": "So r²SCAN and HSE06 were run again from r²SCAN's own ground state, which stops sooner, with less of that transfer, and those are the values here. Where a transfer is real, the first value may be the better one. PBEsol's correction for the images takes the new dipole too. At first r²SCAN gave 691.86 eV.", "doubt": "Its energy was slow to settle, probably as electrons drifted into a level that the hole pulls down. So every functional's value may include some or all of that transfer, and a measured line may be split, or lie higher. ", "binding_energy_eV": {"r²SCAN": 692.18, "HSE06": 692.32, "PBEsol": 691.99}, "shifts": [{"from": "free ClF3's F bonded to Cl (the mean of 3 such atoms, at 693.16 eV in r²SCAN, which lie from 692.35 to 694.77)", "eV": {"HSE06": -0.79, "PBEsol": -1.19}, "initial-state_part_in_r²SCAN_eV": 0.92, "final-state_part_in_r²SCAN_eV": -1.9}], "in_r²SCAN": {"bader_charge_without_and_with_the_hole_e": [-0.44, 0.1], "species'_gain_of_bader_electrons_with_the_hole": 0.42, "correction_for_the_hole's_images_already_included_eV": 2.88}}, {"line": "Zn 2p3/2", "atom": "Zn5", "which_is": "surface Zn bonded to 3 O, and to F of the species", "atoms_like_it_with_itself": 2, "bond_lengths_ang": {"O": [1.95, 1.98, 2.03], "species F": [1.96]}, "height_over_the_clean_face's_outermost_heavy_atom_ang": -1.6, "binding_energy_eV": {"r²SCAN": 1027.39, "HSE06": 1027.55, "PBEsol": 1027.23}, "shifts": [{"from": "the substrate's own line", "eV": {"r²SCAN": 0.23, "HSE06": 0.25, "PBEsol": 0.23}, "initial-state_part_in_r²SCAN_eV": -0.17, "final-state_part_in_r²SCAN_eV": 0.4}], "in_r²SCAN": {"bader_charge_without_and_with_the_hole_e": [1.34, 1.94], "range_of_the_like_atoms'_initial-state_shifts_from_this_one_eV": [0.0, 0.06], "correction_for_the_hole's_images_already_included_eV": 2.54}}, {"line": "In 3d5/2", "atom": "In6", "which_is": "surface In bonded to 4 O, and to F of the species", "atoms_like_it_with_itself": 1, "bond_lengths_ang": {"O": [1.96, 2.0, 2.28, 2.34], "species F": [2.16]}, "height_over_the_clean_face's_outermost_heavy_atom_ang": -1.2, "binding_energy_eV": {"r²SCAN": 451.15, "HSE06": 451.29, "PBEsol": 450.94}, "shifts": [{"from": "the substrate's own line", "eV": {"r²SCAN": 0.77, "HSE06": 0.78, "PBEsol": 0.75}, "initial-state_part_in_r²SCAN_eV": 0.59, "final-state_part_in_r²SCAN_eV": 0.18}], "in_r²SCAN": {"bader_charge_without_and_with_the_hole_e": [1.9, 2.34], "correction_for_the_hole's_images_already_included_eV": 2.59}}, {"line": "O 1s", "atom": "O7", "which_is": "surface O bonded to Ga and In, and to Cl of the species", "atoms_like_it_with_itself": 1, "bond_lengths_ang": {"Ga": [1.99], "In": [2.34], "species Cl": [1.6]}, "height_over_the_clean_face's_outermost_heavy_atom_ang": 0.1, "rerun": "So r²SCAN and HSE06 were run again from r²SCAN's own ground state, which stops sooner, with less of that transfer, and those are the values here. Where a transfer is real, the first value may be the better one. PBEsol's correction for the images takes the new dipole too. At first r²SCAN gave 539.52 eV.", "doubt": "Its energy was slow to settle, probably as electrons drifted into a level that the hole pulls down. So every functional's value may include some or all of that transfer, and a measured line may be split, or lie higher. ", "binding_energy_eV": {"r²SCAN": 539.84, "HSE06": 540.09, "PBEsol": 539.63}, "shifts": [{"from": "the substrate's own line", "eV": {"r²SCAN": 3.8, "HSE06": 4.04, "PBEsol": 3.54}, "initial-state_part_in_r²SCAN_eV": 3.22, "final-state_part_in_r²SCAN_eV": 0.58}], "in_r²SCAN": {"bader_charge_without_and_with_the_hole_e": [-0.87, -0.55], "correction_for_the_hole's_images_already_included_eV": 2.7}}], "agreement_of_the_functionals": {"shifts_whose_sign_they_agree_on": 6, "shifts_whose_sign_they_disagree_on": 0, "their_mean_span": "0.19 eV, or 10% of the shifts' mean size"}, "clean_face's_top_atoms'_binding_energies_in_r²SCAN_eV": ["Zn bonded to 3 O, 3.0 Å deep: 1027.48", "Zn bonded to 3 O, 1.9 Å deep: 1028.13", "O bonded to Ga and In, 0.0 Å deep: 535.19", "In bonded to 4 O, 1.1 Å deep: 450.23", "O bonded to 2 Ga and Zn, 3.1 Å deep: 536.43", "O bonded to Zn and 2 Ga, 0.9 Å deep: 537.14", "O bonded to Ga, Zn and In, 2.0 Å deep: 536.06", "O bonded to Ga, Zn and In, 2.1 Å deep: 536.50", "O bonded to 3 Ga, 2.8 Å deep: 535.98", "O bonded to 3 Ga, 1.5 Å deep: 537.15", "O bonded to 2 Ga, 0.4 Å deep: 535.70"], "structure": {"about": "In Å, with z along the outward normal. The atoms with lines are numbered, and the rest of the species and the slab's nearest atoms follow.", "cell_ang": [[10.829, 0.0, 0.0], [0.318, 10.751, 0.0], [0.0, 0.0, 23.0]], "atoms": ["Cl1 0.00 0.00 0.00", "F2 -0.63 -4.16 -1.13", "F3 1.30 -1.35 -0.55", "F4 -1.11 1.16 0.50", "Zn5 -1.51 -3.17 -2.57", "In6 2.21 -0.38 -2.26", "O7 0.82 0.98 -0.96", "O -1.18 -1.29 -2.93", "O 4.06 0.19 -1.96", "O -3.40 -3.38 -3.12", "Ga 0.09 1.97 -2.53", "O 1.57 -1.82 -3.49", "Zn 0.47 -5.52 -2.12", "O -0.26 -4.37 -3.64", "O 1.43 1.32 -3.55", "O -0.22 3.63 -1.91", "Ga 4.92 0.04 -3.53", "O -1.75 1.68 -2.57", "Ga -3.92 -5.11 -2.83", "In -0.04 -1.30 -4.79", "Ga -0.77 -4.78 -5.33", "Zn 1.71 -3.70 -3.45", "O 4.53 -1.57 -4.44", "O -0.73 -2.98 -5.89", "Ga -2.35 0.08 -3.34", "O -2.64 -6.22 -3.80", "O 2.31 -5.30 -2.62", "In 6.58 -2.15 -4.66"]}, "run_times": ["the ground state of a slab in VASP, in PBEsol and then r²SCAN and then HSE06, with its answer to a field (97 atoms): 1,875 s on 16 vCPUs (AMD EPYC).", "a core hole of a slab in VASP, in PBEsol and then r²SCAN and then HSE06, 7 runs (97 atoms): 856 to 1,957 s each on 16 vCPUs (AMD EPYC, Intel Xeon).", "a core hole of a slab in VASP, in r²SCAN and then HSE06, 2 runs (97 atoms): 1,285 to 1,617 s each on 16 vCPUs (AMD EPYC, Intel Xeon)."]}